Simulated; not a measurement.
{"material": "amorphous Hf₀.₉Nb₀.₁O₂.₀₅ on 4H-SiC", "family": "amorphous insulators on GaN and silicon carbide", "design": {"channel": "4H-SiC", "host": "Hf", "guest": "Nb", "share": 0.1, "nitrogen": 0}, "what": "one periodic stack of amorphous Hf₀.₉Nb₀.₁O₂.₀₅ and 4H-SiC(0001), with two interfaces", "formula": "Hf32Nb4C120H24O86Si120", "method": "Quenched from the melt with the learned potential PET-MAD, and partly relaxed in r²SCAN with the channel's inner planes held. The barriers use this stack's line-up, HSE06 edges for the channel, and dielectric-dependent PBE0 edges for the vibrating glass. The channel is two mirrored halves, whose backs are capped with hydrogen and face each other across a gap.", "check_against_measurements": {"summary": "Barriers for holes were compared with 18 photoemission values from three groups, mostly of simple oxides on GaN. A change of insulator within one group's values was 0.63 eV off, against 1.03 eV for predicting no change, but among the metal oxides alone it was hardly better than predicting no change. Barriers for electrons failed the same check (1.6 eV off, no better than no change), and oxynitrides, the interface's own dipole and the other properties are unchecked.", "properties": {"barrier for holes": {"bar": "missed, with an error in a change of 0.63 eV, where 0.5 was allowed and predicting no change gives 1.03", "least_change_taken_as_resolved": "0.65 eV"}}, "failed": {"barrier for electrons": "an error in a change of 1.63 eV, against a bar of 0.50 and 1.60 for predicting no change"}}, "known_limit": "Against 12 measured cases on GaN and SiC, ten of this method's conduction edges were within about 0.8 eV, as often high as low. MgO's was about 3 eV too low, and that of an oxide of Al and Ti 1.5 eV too high. So a change in the barrier for electrons between insulators was no better than predicting none.", "caveats": ["By our own rule, a cell is partly crystallised if its cations' strongest Bragg peak is over half a perfect crystal's. Glassy ones have 0.15 to 0.4 of it, and some lie between.", "The hybrid's gaps of these glasses can miss those of real films by about 2 eV either way. Silica's is 9.9 eV against a measured 8.9 (Afanas'ev and Stesmans, 2000), and MgO's barriers on GaN are 2.3 eV for holes and 0.1 for electrons, against a measured 1.2 and 2.8 (Supardan and colleagues, 2019)."], "against_photoemission": "This very pair wasn't compared. In the check's HfO₂ on 4H-SiC, the insulator's conduction edge over the channel's valence edge is 0.23 eV above one group's measured value, and the barrier for holes is 0.57 eV above one group's measured value. This design may miss by another amount.", "quench_ps": 13.8, "partly_crystallised": false, "strongest_bragg_peak_of_the_cations": 0.251, "barriers_ev": {"electrons": 0.886, "holes": 1.858}, "r2scan_gap_at_one_k_point_ev": 2.545, "largest_force_left_ev_angstrom": 0.111, "structure_from_learned_potential": {"lattice_angstrom": [[9.228, 5.328, 0.0], [-9.228, 5.328, 0.0], [0.0, 0.0, 48.43]], "sites_fractional": [["Si", 0.0033, 0.5041, 0.565], ["Si", 0.166, 0.8359, 0.5663], ["Si", 0.9974, 0.9959, 0.5672], ["Si", 0.1628, 0.3332, 0.5664], ["Si", 0.3329, 0.6698, 0.5645], ["Si", 0.3308, 0.1668, 0.5665], ["Si", 0.4992, 0.5, 0.5651], ["Si", 0.6644, 0.8323, 0.5654], ["Si", 0.4989, 0.0006, 0.5658], ["Si", 0.6639, 0.3321, 0.5656], ["Si", 0.8321, 0.6632, 0.5666], ["Si", 0.8285, 0.1634, 0.566], ["C", 0.1678, 0.6709, 0.5522], ["C", 0.3321, 0.0015, 0.5533], ["C", 0.1635, 0.1651, 0.5539], ["C", 0.3315, 0.5001, 0.553], ["C", 0.5006, 0.8348, 0.5523], ["C", 0.4972, 0.3323, 0.553], ["C", 0.667, 0.6665, 0.553], ["C", 0.8328, 0.998, 0.5532], ["C", 0.6644, 0.1668, 0.5525], ["C", 0.8322, 0.4987, 0.553], ["C", 0.9979, 0.8309, 0.5533], ["C", 0.997, 0.3327, 0.5532], ["Si", 0.1668, 0.6678, 0.5136], ["Si", 0.3331, 0.0003, 0.5141], ["Si", 0.1658, 0.1661, 0.5144], ["Si", 0.3328, 0.4998, 0.5139], ["Si", 0.5004, 0.8338, 0.5136], ["Si", 0.4992, 0.3327, 0.5139], ["Si", 0.6671, 0.6669, 0.5139], ["Si", 0.8334, 0.9995, 0.5141], ["Si", 0.6663, 0.1668, 0.5139], ["Si", 0.8331, 0.4998, 0.514], ["Si", 0.9995, 0.8328, 0.5142], ["Si", 0.9992, 0.333, 0.5141], ["C", 0.1667, 0.5, 0.501], ["C", 0.3333, 0.8333, 0.501], ["C", 0.1667, 1.0, 0.501], ["C", 0.3333, 0.3333, 0.501], ["C", 0.5, 0.6667, 0.501], ["C", 0.5, 0.1667, 0.501], ["C", 0.6667, 0.5, 0.501], ["C", 0.8333, 0.8333, 0.501], ["C", 0.6667, 1.0, 0.501], ["C", 0.8333, 0.3333, 0.501], ["C", 0.0, 0.6667, 0.501], ["C", 0.0, 0.1667, 0.501], ["Si", 0.1667, 0.5, 0.4619], ["Si", 0.3333, 0.8333, 0.4619], ["Si", 0.1667, 1.0, 0.4619], ["Si", 0.3333, 0.3333, 0.4619], ["Si", 0.5, 0.6667, 0.4619], ["Si", 0.5, 0.1667, 0.4619], ["Si", 0.6667, 0.5, 0.4619], ["Si", 0.8333, 0.8333, 0.4619], ["Si", 0.6667, 1.0, 0.4619], ["Si", 0.8333, 0.3333, 0.4619], ["Si", 0.0, 0.6667, 0.4619], ["Si", 0.0, 0.1667, 0.4619], ["C", 0.1667, 0.6667, 0.4488], ["C", 0.3333, 0.0, 0.4488], ["C", 0.1667, 0.1667, 0.4488], ["C", 0.3333, 0.5, 0.4488], ["C", 0.5, 0.8333, 0.4488], ["C", 0.5, 0.3333, 0.4488], ["C", 0.6667, 0.6667, 0.4488], ["C", 0.8333, 0.0, 0.4488], ["C", 0.6667, 0.1667, 0.4488], ["C", 0.8333, 0.5, 0.4488], ["C", 0.0, 0.8333, 0.4488], ["C", 0.0, 0.3333, 0.4488], ["Si", 0.1667, 0.6667, 0.4099], ["Si", 0.3333, 0.0, 0.4099], ["Si", 0.1667, 0.1667, 0.4099], ["Si", 0.3333, 0.5, 0.4099], ["Si", 0.5, 0.8333, 0.4099], ["Si", 0.5, 0.3333, 0.4099], ["Si", 0.6667, 0.6667, 0.4099], ["Si", 0.8333, 0.0, 0.4099], ["Si", 0.6667, 0.1667, 0.4099], ["Si", 0.8333, 0.5, 0.4099], ["Si", 0.0, 0.8333, 0.4099], ["Si", 0.0, 0.3333, 0.4099], ["C", 1.0, 0.5, 0.397], ["C", 0.1667, 0.8333, 0.397], ["C", 0.0, 0.0, 0.397], ["C", 0.1667, 0.3333, 0.397], ["C", 0.3333, 0.6667, 0.397], ["C", 0.3333, 0.1667, 0.397], ["C", 0.5, 0.5, 0.397], ["C", 0.6667, 0.8333, 0.397], ["C", 0.5, 1.0, 0.397], ["C", 0.6667, 0.3333, 0.397], ["C", 0.8333, 0.6667, 0.397], ["C", 0.8333, 0.1667, 0.397], ["Si", 1.0, 0.5, 0.3579], ["Si", 0.1667, 0.8333, 0.3579], ["Si", 0.0, 0.0, 0.3579], ["Si", 0.1667, 0.3333, 0.3579], ["Si", 0.3333, 0.6667, 0.3579], ["Si", 0.3333, 0.1667, 0.3579], ["Si", 0.5, 0.5, 0.3579], ["Si", 0.6667, 0.8333, 0.3579], ["Si", 0.5, 1.0, 0.3579], ["Si", 0.6667, 0.3333, 0.3579], ["Si", 0.8333, 0.6667, 0.3579], ["Si", 0.8333, 0.1667, 0.3579], ["C", 0.1667, 0.6667, 0.3449], ["C", 0.3333, 0.0, 0.3449], ["C", 0.1667, 0.1667, 0.3449], ["C", 0.3333, 0.5, 0.3449], ["C", 0.5, 0.8333, 0.3449], ["C", 0.5, 0.3333, 0.3449], ["C", 0.6667, 0.6667, 0.3449], ["C", 0.8333, 0.0, 0.3449], ["C", 0.6667, 0.1667, 0.3449], ["C", 0.8333, 0.5, 0.3449], ["C", 0.0, 0.8333, 0.3449], ["C", 0.0, 0.3333, 0.3449], ["H", 0.1667, 0.6667, 0.3228], ["H", 0.3333, 0.0, 0.3228], ["H", 0.1667, 0.1667, 0.3228], ["H", 0.3333, 0.5, 0.3228], ["H", 0.5, 0.8333, 0.3228], ["H", 0.5, 0.3333, 0.3228], ["H", 0.6667, 0.6667, 0.3228], ["H", 0.8333, 0.0, 0.3228], ["H", 0.6667, 0.1667, 0.3228], ["H", 0.8333, 0.5, 0.3228], ["H", 0.0, 0.8333, 0.3228], ["H", 0.0, 0.3333, 0.3228], ["Si", 0.0018, 0.5014, 0.999], ["Si", 0.1675, 0.8364, 0.0], ["Si", 0.0022, 0.0048, 0.0004], ["Si", 0.1676, 0.335, 0.9989], ["Si", 0.3337, 0.6696, 0.9999], ["Si", 0.3344, 0.1706, 0.9997], ["Si", 0.5027, 0.5036, 1.0], ["Si", 0.6686, 0.839, 0.0001], ["Si", 0.4984, 0.004, 0.9999], ["Si", 0.6696, 0.3385, 0.9997], ["Si", 0.8375, 0.6747, 0.9999], ["Si", 0.8317, 0.1688, 0.9996], ["C", 0.1676, 0.6684, 0.0127], ["C", 0.3338, 0.0037, 0.0129], ["C", 0.1682, 0.1707, 0.0128], ["C", 0.3347, 0.5024, 0.0121], ["C", 0.5006, 0.8368, 0.0124], ["C", 0.502, 0.3374, 0.0127], ["C", 0.668, 0.671, 0.0125], ["C", 0.8337, 0.0031, 0.013], ["C", 0.6659, 0.1698, 0.0126], ["C", 0.8367, 0.5056, 0.0123], ["C", 0.002, 0.8377, 0.0131], ["C", 0.0007, 0.3341, 0.0122], ["Si", 0.1667, 0.6667, 0.0518], ["Si", 0.3335, 0.0008, 0.0519], ["Si", 0.1669, 0.1675, 0.0519], ["Si", 0.3333, 0.5001, 0.0517], ["Si", 0.5001, 0.834, 0.0519], ["Si", 0.5003, 0.334, 0.0519], ["Si", 0.6668, 0.6673, 0.0519], ["Si", 0.8333, 0.0005, 0.052], ["Si", 0.6664, 0.1672, 0.0518], ["Si", 0.8342, 0.5011, 0.0516], ["Si", 0.0003, 0.8339, 0.052], ["Si", 0.0002, 0.3333, 0.0516], ["C", 0.1667, 0.5, 0.0649], ["C", 0.3333, 0.8333, 0.0649], ["C", 0.1667, 1.0, 0.0649], ["C", 0.3333, 0.3333, 0.0649], ["C", 0.5, 0.6667, 0.0649], ["C", 0.5, 0.1667, 0.0649], ["C", 0.6667, 0.5, 0.0649], ["C", 0.8333, 0.8333, 0.0649], ["C", 0.6667, 1.0, 0.0649], ["C", 0.8333, 0.3333, 0.0649], ["C", 0.0, 0.6667, 0.0649], ["C", 0.0, 0.1667, 0.0649], ["Si", 0.1667, 0.5, 0.104], ["Si", 0.3333, 0.8333, 0.104], ["Si", 0.1667, 1.0, 0.104], ["Si", 0.3333, 0.3333, 0.104], ["Si", 0.5, 0.6667, 0.104], ["Si", 0.5, 0.1667, 0.104], ["Si", 0.6667, 0.5, 0.104], ["Si", 0.8333, 0.8333, 0.104], ["Si", 0.6667, 1.0, 0.104], ["Si", 0.8333, 0.3333, 0.104], ["Si", 0.0, 0.6667, 0.104], ["Si", 0.0, 0.1667, 0.104], ["C", 0.1667, 0.6667, 0.117], ["C", 0.3333, 0.0, 0.117], ["C", 0.1667, 0.1667, 0.117], ["C", 0.3333, 0.5, 0.117], ["C", 0.5, 0.8333, 0.117], ["C", 0.5, 0.3333, 0.117], ["C", 0.6667, 0.6667, 0.117], ["C", 0.8333, 0.0, 0.117], ["C", 0.6667, 0.1667, 0.117], ["C", 0.8333, 0.5, 0.117], ["C", 0.0, 0.8333, 0.117], ["C", 0.0, 0.3333, 0.117], ["Si", 0.1667, 0.6667, 0.156], ["Si", 0.3333, 0.0, 0.156], ["Si", 0.1667, 0.1667, 0.156], ["Si", 0.3333, 0.5, 0.156], ["Si", 0.5, 0.8333, 0.156], ["Si", 0.5, 0.3333, 0.156], ["Si", 0.6667, 0.6667, 0.156], ["Si", 0.8333, 0.0, 0.156], ["Si", 0.6667, 0.1667, 0.156], ["Si", 0.8333, 0.5, 0.156], ["Si", 0.0, 0.8333, 0.156], ["Si", 0.0, 0.3333, 0.156], ["C", 1.0, 0.5, 0.1689], ["C", 0.1667, 0.8333, 0.1689], ["C", 0.0, 0.0, 0.1689], ["C", 0.1667, 0.3333, 0.1689], ["C", 0.3333, 0.6667, 0.1689], ["C", 0.3333, 0.1667, 0.1689], ["C", 0.5, 0.5, 0.1689], ["C", 0.6667, 0.8333, 0.1689], ["C", 0.5, 1.0, 0.1689], ["C", 0.6667, 0.3333, 0.1689], ["C", 0.8333, 0.6667, 0.1689], ["C", 0.8333, 0.1667, 0.1689], ["Si", 1.0, 0.5, 0.208], ["Si", 0.1667, 0.8333, 0.208], ["Si", 0.0, 0.0, 0.208], ["Si", 0.1667, 0.3333, 0.208], ["Si", 0.3333, 0.6667, 0.208], ["Si", 0.3333, 0.1667, 0.208], ["Si", 0.5, 0.5, 0.208], ["Si", 0.6667, 0.8333, 0.208], ["Si", 0.5, 1.0, 0.208], ["Si", 0.6667, 0.3333, 0.208], ["Si", 0.8333, 0.6667, 0.208], ["Si", 0.8333, 0.1667, 0.208], ["C", 0.1667, 0.6667, 0.221], ["C", 0.3333, 0.0, 0.221], ["C", 0.1667, 0.1667, 0.221], ["C", 0.3333, 0.5, 0.221], ["C", 0.5, 0.8333, 0.221], ["C", 0.5, 0.3333, 0.221], ["C", 0.6667, 0.6667, 0.221], ["C", 0.8333, 0.0, 0.221], ["C", 0.6667, 0.1667, 0.221], ["C", 0.8333, 0.5, 0.221], ["C", 0.0, 0.8333, 0.221], ["C", 0.0, 0.3333, 0.221], ["H", 0.1667, 0.6667, 0.2431], ["H", 0.3333, 0.0, 0.2431], ["H", 0.1667, 0.1667, 0.2431], ["H", 0.3333, 0.5, 0.2431], ["H", 0.5, 0.8333, 0.2431], ["H", 0.5, 0.3333, 0.2431], ["H", 0.6667, 0.6667, 0.2431], ["H", 0.8333, 0.0, 0.2431], ["H", 0.6667, 0.1667, 0.2431], ["H", 0.8333, 0.5, 0.2431], ["H", 0.0, 0.8333, 0.2431], ["H", 0.0, 0.3333, 0.2431], ["O", 0.2735, 0.8958, 0.7081], ["O", 0.0175, 0.528, 0.5983], ["Hf", 0.2172, 0.4616, 0.7088], ["O", 0.0037, 0.5332, 0.8062], ["O", 0.8096, 0.3537, 0.7016], ["Nb", 0.1641, 0.9301, 0.7384], ["Hf", 0.5905, 0.7963, 0.6838], ["O", 0.6773, 0.1781, 0.9059], ["O", 0.9887, 0.8714, 0.6513], ["O", 0.0696, 0.3543, 0.68], ["Hf", 0.129, 0.4765, 0.9357], ["O", 0.6321, 0.6794, 0.649], ["O", 0.7723, 0.7773, 0.8589], ["O", 0.0979, 0.3491, 0.7408], ["Hf", 0.6531, 0.0113, 0.6262], ["Nb", 0.7381, 0.993, 0.7705], ["Hf", 0.8821, 0.7083, 0.8826], ["Hf", 0.4955, 0.3383, 0.6294], ["O", 0.8135, 0.1593, 0.9661], ["O", 0.3297, 0.1682, 0.601], ["O", 0.3346, 0.6785, 0.5982], ["O", 0.6698, 0.8439, 0.965], ["O", 0.0876, 0.0894, 0.8058], ["O", 0.6829, 0.6894, 0.9215], ["O", 0.708, 0.1508, 0.7633], ["O", 0.977, 0.6346, 0.8565], ["Hf", 0.8505, 0.4708, 0.627], ["O", 0.6231, 0.4136, 0.7509], ["Nb", 0.8453, 0.2463, 0.6774], ["O", 0.506, 0.192, 0.715], ["O", 0.7975, 0.9707, 0.6478], ["O", 0.5199, 0.3614, 0.9179], ["O", 0.6577, 0.8254, 0.6001], ["O", 0.0087, 0.626, 0.6471], ["Hf", 0.6627, 0.0514, 0.938], ["O", 0.1136, 0.1451, 0.6512], ["O", 0.8128, 0.0219, 0.916], ["O", 0.9967, 0.0044, 0.9669], ["O", 0.3865, 0.1634, 0.6537], ["O", 0.1816, 0.6599, 0.9184], ["O", 0.3389, 0.3663, 0.7071], ["Hf", 0.7166, 0.3046, 0.7391], ["O", 0.2972, 0.8984, 0.7586], ["Nb", 0.8728, 0.4795, 0.8338], ["Hf", 0.1426, 0.3403, 0.6404], ["Hf", 0.8183, 0.8106, 0.6271], ["O", 0.4978, 0.609, 0.8163], ["O", 0.4964, 0.8212, 0.6463], ["O", 0.3079, 0.9694, 0.9088], ["O", 0.4274, 0.1922, 0.8688], ["Hf", 0.9383, 0.9642, 0.8316], ["O", 0.2491, 0.5669, 0.6454], ["O", 0.9945, 0.9758, 0.601], ["O", 0.302, 0.6471, 0.7699], ["Hf", 0.3024, 0.8415, 0.9374], ["O", 0.3648, 0.4155, 0.6431], ["O", 0.0632, 0.9251, 0.8591], ["O", 0.8066, 0.1406, 0.5989], ["Hf", 0.5002, 0.6769, 0.9379], ["O", 0.9215, 0.056, 0.7569], ["O", 0.8054, 0.5188, 0.9073], ["O", 0.6599, 0.3391, 0.5995], ["O", 0.4928, 0.9991, 0.9654], ["Hf", 0.4149, 0.3037, 0.7361], ["O", 0.1789, 0.3421, 0.9644], ["Hf", 0.3229, 0.307, 0.9374], ["Hf", 0.4677, 0.6124, 0.777], ["O", 0.8594, 0.1081, 0.6965], ["O", 0.9839, 0.8537, 0.9117], ["O", 0.5101, 0.5098, 0.9648], ["O", 0.173, 0.8382, 0.9668], ["O", 0.8329, 0.6875, 0.9655], ["O", 0.6776, 0.4279, 0.6492], ["O", 0.4232, 0.6535, 0.7062], ["Hf", 0.1891, 0.0181, 0.6324], ["O", 0.1985, 0.1814, 0.9085], ["O", 0.3547, 0.4002, 0.7665], ["O", 0.7604, 0.9641, 0.8064], ["O", 0.7998, 0.3116, 0.8584], ["O", 0.1558, 0.3355, 0.5997], ["O", 0.6655, 0.6661, 0.7643], ["Hf", 0.2306, 0.0547, 0.8841], ["O", 0.7328, 0.4854, 0.8081], ["O", 0.6864, 0.495, 0.8598], ["O", 0.0086, 0.4939, 0.9655], ["O", 0.9249, 0.1073, 0.8564], ["Hf", 0.8169, 0.6228, 0.7723], ["O", 0.171, 0.8471, 0.6005], ["Hf", 0.9535, 0.989, 0.6826], ["O", 0.5021, 0.5023, 0.599], ["Hf", 0.6991, 0.5103, 0.941], ["O", 0.5592, 0.8352, 0.7565], ["O", 0.2412, 0.1261, 0.7529], ["O", 0.3383, 0.6719, 0.9654], ["Hf", 0.0878, 0.4988, 0.7675], ["O", 0.1732, 0.6118, 0.7256], ["O", 0.828, 0.656, 0.6011], ["Hf", 0.1969, 0.7133, 0.6299], ["Hf", 0.4487, 0.6244, 0.6271], ["O", 0.3348, 0.1823, 0.9663], ["O", 0.8895, 0.4792, 0.7558], ["O", 0.334, 0.4989, 0.9224], ["Hf", 0.8654, 0.1906, 0.8851], ["O", 0.9906, 0.7836, 0.7523], ["O", 0.0819, 0.3514, 0.7928], ["O", 0.275, 0.9001, 0.651], ["O", 0.9134, 0.3248, 0.6404], ["Hf", 0.1193, 0.2146, 0.7737], ["Hf", 0.4335, 0.0403, 0.683], ["Hf", 0.8637, 0.8853, 0.9379], ["O", 0.5281, 0.9326, 0.7016], ["Hf", 0.6757, 0.6247, 0.8301], ["O", 0.7742, 0.8261, 0.6978], ["Hf", 0.3665, 0.7941, 0.7334], ["Hf", 0.6172, 0.3178, 0.8852], ["O", 0.6455, 0.1264, 0.6599], ["O", 0.5031, 0.9976, 0.5993], ["O", 0.6768, 0.3531, 0.9661], ["O", 0.5012, 0.8511, 0.9228], ["O", 0.0163, 0.3432, 0.906], ["O", 0.8534, 0.7594, 0.8075], ["O", 0.1026, 0.0007, 0.707]]}, "structure_after_r2scan": {"lattice_angstrom": [[9.228, 5.328, 0.0], [-9.228, 5.328, 0.0], [0.0, 0.0, 48.43]], "sites_fractional": [["Si", 0.0029, 0.5018, 0.5651], ["Si", 0.1659, 0.8335, 0.5662], ["Si", 0.9976, 0.9941, 0.567], ["Si", 0.1631, 0.331, 0.5663], ["Si", 0.3331, 0.6672, 0.5646], ["Si", 0.3308, 0.1645, 0.5665], ["Si", 0.4992, 0.4977, 0.5651], ["Si", 0.6648, 0.8306, 0.5652], ["Si", 0.4991, 0.9986, 0.566], ["Si", 0.6643, 0.3302, 0.5655], ["Si", 0.8321, 0.6615, 0.5664], ["Si", 0.8287, 0.1617, 0.566], ["C", 0.1677, 0.6685, 0.5525], ["C", 0.3324, 0.9995, 0.5534], ["C", 0.1638, 0.1635, 0.554], ["C", 0.3318, 0.4982, 0.553], ["C", 0.5003, 0.8329, 0.5525], ["C", 0.4975, 0.3305, 0.5531], ["C", 0.6666, 0.6647, 0.5531], ["C", 0.833, 0.9969, 0.5533], ["C", 0.6646, 0.165, 0.5527], ["C", 0.8324, 0.4971, 0.5531], ["C", 0.9982, 0.8294, 0.5533], ["C", 0.9972, 0.3311, 0.5534], ["Si", 0.1669, 0.6674, 0.5137], ["Si", 0.3332, 1.0, 0.5142], ["Si", 0.1659, 0.1657, 0.5144], ["Si", 0.3329, 0.4994, 0.5139], ["Si", 0.5003, 0.8335, 0.5137], ["Si", 0.4992, 0.3324, 0.5139], ["Si", 0.6669, 0.6665, 0.5139], ["Si", 0.8335, 0.9993, 0.5141], ["Si", 0.6662, 0.1664, 0.5139], ["Si", 0.8331, 0.4995, 0.514], ["Si", 0.9996, 0.8325, 0.5142], ["Si", 0.9991, 0.3326, 0.5142], ["C", 0.1667, 0.5, 0.501], ["C", 0.3333, 0.8333, 0.501], ["C", 0.1667, 1.0, 0.501], ["C", 0.3333, 0.3333, 0.501], ["C", 0.5, 0.6667, 0.501], ["C", 0.5, 0.1667, 0.501], ["C", 0.6667, 0.5, 0.501], ["C", 0.8333, 0.8333, 0.501], ["C", 0.6667, 1.0, 0.501], ["C", 0.8333, 0.3333, 0.501], ["C", 0.0, 0.6667, 0.501], ["C", 0.0, 0.1667, 0.501], ["Si", 0.1667, 0.5, 0.4619], ["Si", 0.3333, 0.8333, 0.4619], ["Si", 0.1667, 1.0, 0.4619], ["Si", 0.3333, 0.3333, 0.4619], ["Si", 0.5, 0.6667, 0.4619], ["Si", 0.5, 0.1667, 0.4619], ["Si", 0.6667, 0.5, 0.4619], ["Si", 0.8333, 0.8333, 0.4619], ["Si", 0.6667, 1.0, 0.4619], ["Si", 0.8333, 0.3333, 0.4619], ["Si", 0.0, 0.6667, 0.4619], ["Si", 0.0, 0.1667, 0.4619], ["C", 0.1667, 0.6667, 0.4488], ["C", 0.3333, 0.0, 0.4488], ["C", 0.1667, 0.1667, 0.4488], ["C", 0.3333, 0.5, 0.4488], ["C", 0.5, 0.8333, 0.4488], ["C", 0.5, 0.3333, 0.4488], ["C", 0.6667, 0.6667, 0.4488], ["C", 0.8333, 0.0, 0.4488], ["C", 0.6667, 0.1667, 0.4488], ["C", 0.8333, 0.5, 0.4488], ["C", 0.0, 0.8333, 0.4488], ["C", 0.0, 0.3333, 0.4488], ["Si", 0.1667, 0.6667, 0.4099], ["Si", 0.3333, 0.0, 0.4099], ["Si", 0.1667, 0.1667, 0.4099], ["Si", 0.3333, 0.5, 0.4099], ["Si", 0.5, 0.8333, 0.4099], ["Si", 0.5, 0.3333, 0.4099], ["Si", 0.6667, 0.6667, 0.4099], ["Si", 0.8333, 0.0, 0.4099], ["Si", 0.6667, 0.1667, 0.4099], ["Si", 0.8333, 0.5, 0.4099], ["Si", 0.0, 0.8333, 0.4099], ["Si", 0.0, 0.3333, 0.4099], ["C", 1.0, 0.5, 0.397], ["C", 0.1667, 0.8333, 0.397], ["C", 0.0, 0.0, 0.397], ["C", 0.1667, 0.3333, 0.397], ["C", 0.3333, 0.6667, 0.397], ["C", 0.3333, 0.1667, 0.397], ["C", 0.5, 0.5, 0.397], ["C", 0.6667, 0.8333, 0.397], ["C", 0.5, 1.0, 0.397], ["C", 0.6667, 0.3333, 0.397], ["C", 0.8333, 0.6667, 0.397], ["C", 0.8333, 0.1667, 0.397], ["Si", 1.0, 0.5, 0.3579], ["Si", 0.1667, 0.8333, 0.3579], ["Si", 0.0, 0.0, 0.3579], ["Si", 0.1667, 0.3333, 0.3579], ["Si", 0.3333, 0.6667, 0.3579], ["Si", 0.3333, 0.1667, 0.3579], ["Si", 0.5, 0.5, 0.3579], ["Si", 0.6667, 0.8333, 0.3579], ["Si", 0.5, 1.0, 0.3579], ["Si", 0.6667, 0.3333, 0.3579], ["Si", 0.8333, 0.6667, 0.3579], ["Si", 0.8333, 0.1667, 0.3579], ["C", 0.1667, 0.6667, 0.3449], ["C", 0.3333, 0.0, 0.3449], ["C", 0.1667, 0.1667, 0.3449], ["C", 0.3333, 0.5, 0.3449], ["C", 0.5, 0.8333, 0.3449], ["C", 0.5, 0.3333, 0.3449], ["C", 0.6667, 0.6667, 0.3449], ["C", 0.8333, 0.0, 0.3449], ["C", 0.6667, 0.1667, 0.3449], ["C", 0.8333, 0.5, 0.3449], ["C", 0.0, 0.8333, 0.3449], ["C", 0.0, 0.3333, 0.3449], ["H", 0.1667, 0.6667, 0.3228], ["H", 0.3333, 0.0, 0.3228], ["H", 0.1667, 0.1667, 0.3228], ["H", 0.3333, 0.5, 0.3228], ["H", 0.5, 0.8333, 0.3228], ["H", 0.5, 0.3333, 0.3228], ["H", 0.6667, 0.6667, 0.3228], ["H", 0.8333, 0.0, 0.3228], ["H", 0.6667, 0.1667, 0.3228], ["H", 0.8333, 0.5, 0.3228], ["H", 0.0, 0.8333, 0.3228], ["H", 0.0, 0.3333, 0.3228], ["Si", 0.0019, 0.499, 0.9991], ["Si", 0.1673, 0.8339, 0.0002], ["Si", 0.0014, 0.0019, 0.0004], ["Si", 0.1674, 0.3323, 0.999], ["Si", 0.3335, 0.6672, 0.0003], ["Si", 0.3341, 0.1681, 1.0], ["Si", 0.502, 0.5007, 0.0002], ["Si", 0.6682, 0.8366, 0.0002], ["Si", 0.4983, 0.0015, 0.0001], ["Si", 0.6691, 0.3361, 0.0001], ["Si", 0.8369, 0.6716, 0.0002], ["Si", 0.8317, 0.1666, 0.9999], ["C", 0.1673, 0.6664, 0.0128], ["C", 0.3336, 0.0016, 0.013], ["C", 0.1676, 0.168, 0.0128], ["C", 0.3343, 0.5002, 0.0123], ["C", 0.5006, 0.8348, 0.0126], ["C", 0.5016, 0.335, 0.0129], ["C", 0.6676, 0.6687, 0.0126], ["C", 0.8338, 0.0012, 0.0131], ["C", 0.6658, 0.1678, 0.0128], ["C", 0.8367, 0.5034, 0.0124], ["C", 0.0018, 0.8355, 0.0131], ["C", 0.0007, 0.3322, 0.0123], ["Si", 0.1665, 0.6663, 0.0518], ["Si", 0.3334, 0.0004, 0.0519], ["Si", 0.1666, 0.1669, 0.0518], ["Si", 0.3332, 0.4996, 0.0517], ["Si", 0.5001, 0.8336, 0.0519], ["Si", 0.5002, 0.3335, 0.0519], ["Si", 0.6666, 0.6669, 0.0519], ["Si", 0.8332, 0.0001, 0.052], ["Si", 0.6662, 0.1668, 0.0518], ["Si", 0.8343, 0.5008, 0.0516], ["Si", 0.0003, 0.8335, 0.052], ["Si", 0.0002, 0.3328, 0.0515], ["C", 0.1667, 0.5, 0.0649], ["C", 0.3333, 0.8333, 0.0649], ["C", 0.1667, 1.0, 0.0649], ["C", 0.3333, 0.3333, 0.0649], ["C", 0.5, 0.6667, 0.0649], ["C", 0.5, 0.1667, 0.0649], ["C", 0.6667, 0.5, 0.0649], ["C", 0.8333, 0.8333, 0.0649], ["C", 0.6667, 1.0, 0.0649], ["C", 0.8333, 0.3333, 0.0649], ["C", 0.0, 0.6667, 0.0649], ["C", 0.0, 0.1667, 0.0649], ["Si", 0.1667, 0.5, 0.104], ["Si", 0.3333, 0.8333, 0.104], ["Si", 0.1667, 1.0, 0.104], ["Si", 0.3333, 0.3333, 0.104], ["Si", 0.5, 0.6667, 0.104], ["Si", 0.5, 0.1667, 0.104], ["Si", 0.6667, 0.5, 0.104], ["Si", 0.8333, 0.8333, 0.104], ["Si", 0.6667, 1.0, 0.104], ["Si", 0.8333, 0.3333, 0.104], ["Si", 0.0, 0.6667, 0.104], ["Si", 0.0, 0.1667, 0.104], ["C", 0.1667, 0.6667, 0.117], ["C", 0.3333, 0.0, 0.117], ["C", 0.1667, 0.1667, 0.117], ["C", 0.3333, 0.5, 0.117], ["C", 0.5, 0.8333, 0.117], ["C", 0.5, 0.3333, 0.117], ["C", 0.6667, 0.6667, 0.117], ["C", 0.8333, 0.0, 0.117], ["C", 0.6667, 0.1667, 0.117], ["C", 0.8333, 0.5, 0.117], ["C", 0.0, 0.8333, 0.117], ["C", 0.0, 0.3333, 0.117], ["Si", 0.1667, 0.6667, 0.156], ["Si", 0.3333, 0.0, 0.156], ["Si", 0.1667, 0.1667, 0.156], ["Si", 0.3333, 0.5, 0.156], ["Si", 0.5, 0.8333, 0.156], ["Si", 0.5, 0.3333, 0.156], ["Si", 0.6667, 0.6667, 0.156], ["Si", 0.8333, 0.0, 0.156], ["Si", 0.6667, 0.1667, 0.156], ["Si", 0.8333, 0.5, 0.156], ["Si", 0.0, 0.8333, 0.156], ["Si", 0.0, 0.3333, 0.156], ["C", 1.0, 0.5, 0.1689], ["C", 0.1667, 0.8333, 0.1689], ["C", 0.0, 0.0, 0.1689], ["C", 0.1667, 0.3333, 0.1689], ["C", 0.3333, 0.6667, 0.1689], ["C", 0.3333, 0.1667, 0.1689], ["C", 0.5, 0.5, 0.1689], ["C", 0.6667, 0.8333, 0.1689], ["C", 0.5, 1.0, 0.1689], ["C", 0.6667, 0.3333, 0.1689], ["C", 0.8333, 0.6667, 0.1689], ["C", 0.8333, 0.1667, 0.1689], ["Si", 1.0, 0.5, 0.208], ["Si", 0.1667, 0.8333, 0.208], ["Si", 0.0, 0.0, 0.208], ["Si", 0.1667, 0.3333, 0.208], ["Si", 0.3333, 0.6667, 0.208], ["Si", 0.3333, 0.1667, 0.208], ["Si", 0.5, 0.5, 0.208], ["Si", 0.6667, 0.8333, 0.208], ["Si", 0.5, 1.0, 0.208], ["Si", 0.6667, 0.3333, 0.208], ["Si", 0.8333, 0.6667, 0.208], ["Si", 0.8333, 0.1667, 0.208], ["C", 0.1667, 0.6667, 0.221], ["C", 0.3333, 0.0, 0.221], ["C", 0.1667, 0.1667, 0.221], ["C", 0.3333, 0.5, 0.221], ["C", 0.5, 0.8333, 0.221], ["C", 0.5, 0.3333, 0.221], ["C", 0.6667, 0.6667, 0.221], ["C", 0.8333, 0.0, 0.221], ["C", 0.6667, 0.1667, 0.221], ["C", 0.8333, 0.5, 0.221], ["C", 0.0, 0.8333, 0.221], ["C", 0.0, 0.3333, 0.221], ["H", 0.1667, 0.6667, 0.2431], ["H", 0.3333, 0.0, 0.2431], ["H", 0.1667, 0.1667, 0.2431], ["H", 0.3333, 0.5, 0.2431], ["H", 0.5, 0.8333, 0.2431], ["H", 0.5, 0.3333, 0.2431], ["H", 0.6667, 0.6667, 0.2431], ["H", 0.8333, 0.0, 0.2431], ["H", 0.6667, 0.1667, 0.2431], ["H", 0.8333, 0.5, 0.2431], ["H", 0.0, 0.8333, 0.2431], ["H", 0.0, 0.3333, 0.2431], ["O", 0.2795, 0.873, 0.7077], ["O", 0.016, 0.5226, 0.5987], ["Hf", 0.225, 0.4436, 0.7087], ["O", 0.0082, 0.5045, 0.8068], ["O", 0.8161, 0.335, 0.7021], ["Nb", 0.173, 0.9092, 0.738], ["Hf", 0.5984, 0.7831, 0.683], ["O", 0.6817, 0.1694, 0.9065], ["O", 0.9908, 0.8611, 0.6507], ["O", 0.0758, 0.336, 0.6805], ["Hf", 0.127, 0.4675, 0.9359], ["O", 0.6338, 0.6717, 0.6482], ["O", 0.7815, 0.7588, 0.8585], ["O", 0.1106, 0.3299, 0.7413], ["Hf", 0.6539, 0.0014, 0.6254], ["Nb", 0.7472, 0.9711, 0.7707], ["Hf", 0.8985, 0.698, 0.8818], ["Hf", 0.497, 0.3305, 0.6294], ["O", 0.8136, 0.1561, 0.9664], ["O", 0.3302, 0.1638, 0.6011], ["O", 0.3347, 0.6728, 0.5985], ["O", 0.6685, 0.8397, 0.9653], ["O", 0.0992, 0.0734, 0.8069], ["O", 0.6785, 0.6802, 0.9226], ["O", 0.7181, 0.1293, 0.7637], ["O", 0.9914, 0.6157, 0.8571], ["Hf", 0.8485, 0.4539, 0.6277], ["O", 0.633, 0.394, 0.751], ["Nb", 0.8484, 0.2258, 0.6776], ["O", 0.5108, 0.17, 0.715], ["O", 0.7999, 0.9648, 0.6486], ["O", 0.5221, 0.3534, 0.918], ["O", 0.6598, 0.8241, 0.6001], ["O", 0.0038, 0.6128, 0.6476], ["Hf", 0.664, 0.0419, 0.9388], ["O", 0.1193, 0.1346, 0.6514], ["O", 0.812, 0.0093, 0.9168], ["O", 0.9944, 0.9979, 0.9669], ["O", 0.392, 0.1513, 0.6533], ["O", 0.1796, 0.6521, 0.919], ["O", 0.3466, 0.3483, 0.7078], ["Hf", 0.7233, 0.282, 0.7392], ["O", 0.3097, 0.8826, 0.7581], ["Nb", 0.8795, 0.4608, 0.8346], ["Hf", 0.145, 0.3281, 0.6402], ["Hf", 0.8222, 0.8071, 0.6263], ["O", 0.5048, 0.5894, 0.8165], ["O", 0.4981, 0.813, 0.6465], ["O", 0.3099, 0.9646, 0.9095], ["O", 0.4381, 0.1847, 0.8692], ["Hf", 0.9457, 0.9474, 0.8319], ["O", 0.2463, 0.556, 0.6454], ["O", 0.9932, 0.9732, 0.601], ["O", 0.3108, 0.6295, 0.7706], ["Hf", 0.3017, 0.8339, 0.9378], ["O", 0.3665, 0.4075, 0.6438], ["O", 0.0702, 0.9069, 0.8599], ["O", 0.8075, 0.1402, 0.5992], ["Hf", 0.4979, 0.6698, 0.9382], ["O", 0.9322, 0.0362, 0.758], ["O", 0.8082, 0.5104, 0.9079], ["O", 0.6609, 0.3353, 0.5997], ["O", 0.4933, 0.9947, 0.9657], ["Hf", 0.4244, 0.2838, 0.7359], ["O", 0.1786, 0.3368, 0.9646], ["Hf", 0.3244, 0.3006, 0.9372], ["Hf", 0.4741, 0.5913, 0.7773], ["O", 0.8688, 0.095, 0.6981], ["O", 0.9833, 0.8374, 0.9125], ["O", 0.509, 0.5048, 0.9651], ["O", 0.1728, 0.8333, 0.967], ["O", 0.8321, 0.682, 0.9659], ["O", 0.6775, 0.4174, 0.6498], ["O", 0.431, 0.6372, 0.7055], ["Hf", 0.194, 0.0088, 0.6319], ["O", 0.2031, 0.1718, 0.9083], ["O", 0.3679, 0.3791, 0.7672], ["O", 0.7687, 0.9448, 0.807], ["O", 0.8051, 0.293, 0.8589], ["O", 0.1584, 0.3317, 0.5998], ["O", 0.6741, 0.6452, 0.7662], ["Hf", 0.2398, 0.0493, 0.8837], ["O", 0.7422, 0.4681, 0.808], ["O", 0.704, 0.481, 0.8589], ["O", 0.0092, 0.4894, 0.9657], ["O", 0.9305, 0.0862, 0.8579], ["Hf", 0.8258, 0.5993, 0.7721], ["O", 0.1705, 0.8409, 0.6006], ["Hf", 0.9614, 0.9759, 0.6828], ["O", 0.501, 0.4967, 0.5992], ["Hf", 0.6989, 0.505, 0.941], ["O", 0.568, 0.8136, 0.7565], ["O", 0.2518, 0.1057, 0.7528], ["O", 0.3383, 0.6675, 0.9658], ["Hf", 0.0983, 0.4777, 0.7682], ["O", 0.1821, 0.5919, 0.7264], ["O", 0.8273, 0.6539, 0.6007], ["Hf", 0.1893, 0.6983, 0.6294], ["Hf", 0.4467, 0.6157, 0.627], ["O", 0.3349, 0.1784, 0.9665], ["O", 0.8965, 0.4525, 0.7564], ["O", 0.3318, 0.4911, 0.9229], ["Hf", 0.868, 0.173, 0.8857], ["O", 0.0023, 0.7604, 0.7526], ["O", 0.1046, 0.3372, 0.7936], ["O", 0.2725, 0.8853, 0.6512], ["O", 0.9182, 0.3145, 0.6414], ["Hf", 0.1325, 0.1956, 0.7741], ["Hf", 0.437, 0.0206, 0.6819], ["Hf", 0.8642, 0.8726, 0.9382], ["O", 0.5354, 0.917, 0.7016], ["Hf", 0.6859, 0.6081, 0.8292], ["O", 0.7811, 0.813, 0.6974], ["Hf", 0.3764, 0.7759, 0.733], ["Hf", 0.6264, 0.3089, 0.8861], ["O", 0.6473, 0.1126, 0.6603], ["O", 0.5037, 0.9943, 0.5996], ["O", 0.6762, 0.3503, 0.9665], ["O", 0.4986, 0.8438, 0.9233], ["O", 0.015, 0.3279, 0.9069], ["O", 0.8672, 0.7415, 0.8078], ["O", 0.1086, 0.9808, 0.7071]]}, "definitions": "The barrier for holes is the channel's valence edge less the insulator's, and that for electrons is the insulator's conduction edge less the channel's. By our own rule, the glass's valence edge passes over one filled level for every 20 anions, which in oxides usually puts it 0.2 to 0.7 eV under the highest, and with nitrogen can put it further. Its conduction edge passes over up to as many empty levels that are spread over fewer than ten atoms.", "run_times": ["r²SCAN and HSE06 on the channel's crystal (8 atoms): 8 s on 16 vCPUs (Intel Xeon).", "melt, quench and vibrations of the glass with PET-MAD, 6 runs (110 atoms): 1,547 to 1,748 s each on 4 vCPUs (AMD EPYC).", "r²SCAN relaxation of the glass in the DFT code, 6 runs (110 atoms): 543 to 1,457 s each on 16 vCPUs (Intel Xeon).", "levels of the glass in the DFT code, once with HSE06 and twice with dielectric-dependent PBE0, 6 runs (110 atoms): 823 to 1,585 s each on 16 vCPUs (Intel Xeon).", "melt and quench of the insulator on the channel with PET-MAD, 10 runs (290 atoms): 942 to 1,781 s each on 16 vCPUs (AMD EPYC, Intel Xeon).", "r²SCAN relaxation of the stack in the DFT code, 10 runs (386 atoms): 286 to 1,109 s each on 16 vCPUs (Intel Xeon)."]}